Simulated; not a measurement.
{"formula": "SrBi6O4(PO4)4", "space_group": "P-1", "property": "Seebeck coefficient against doping and temperature", "of": {"carriers": "electrons"}, "method": {"name": "Boltzmann equation at a constant relaxation time, on r²SCAN's bands with spin–orbit coupling", "program": "The DFT code and BoltzTraP2 26.3.1", "known_error": "In our only tests with gaps over 1 eV in r²SCAN, on three oxides and TiCoSb, whose gaps reach 2.2 eV, it fell short of all 14 measured coefficients, typically by a third. Our checks add no k-points between the lines that a note describes, so a value can occasionally be off by several times what they show, above all where many bands cross near an edge, as in a supercell."}, "notes": ["Each mass is that of one parabolic band with as many electrons and the same conductivity or Seebeck coefficient.", "While one sign of carrier conducts, the coefficient depends on how the relaxation time changes with energy, and not on its length. The second set of values has scattering in proportion to the density of states, which in doped crystals missed measurements by more, nearly always falling short, and sometimes had the wrong sign.", "The highest power factor is sought among the dopings of 10¹⁷ to 10²¹ per cm³ that give the coefficient the carriers' own sign, and leave the Fermi level within 0.5 eV of the gap.", "Doping only moves the Fermi level in the static crystal's bands, which is crude at 10²¹ per cm³. Phonon drag and polarons are left out, and whether the crystal can be so doped or so heated isn't calculated.", "The remaining notes are on the crystal's structure and ground state.", "With spin–orbit coupling a gap in r²SCAN is usually too narrow, so it needn't be nearer the real one than the gap without."], "caution": "Some of these results are doubtful; see the notes after them.", "structure": {"cell": {"a": 6.979, "b": 7.625, "c": 9.215, "alpha": 107.25, "beta": 93.22, "gamma": 112.18}, "sites": [["Sr", "1a", 0, 0, 0], ["Bi", "2i", 0.1941, 0.6954, 0.6731], ["Bi", "2i", 0.3322, 0.1262, 0.5102], ["Bi", "2i", 0.4352, 0.7892, 0.0837], ["P", "2i", 0.0475, 0.2684, 0.7581], ["P", "2i", 0.3456, 0.3982, 0.2576], ["O", "2i", 0.0477, 0.7891, 0.4142], ["O", "2i", 0.1228, 0.8269, 0.1556], ["O", "2i", 0.1288, 0.261, 0.2782], ["O", "2i", 0.1493, 0.5005, 0.8333], ["O", "2i", 0.2123, 0.1779, 0.76], ["O", "2i", 0.3226, 0.9057, 0.9011], ["O", "2i", 0.353, 0.3261, 0.0844], ["O", "2i", 0.3737, 0.6196, 0.314], ["O", "2i", 0.4449, 0.9702, 0.6343], ["O", "2i", 0.4805, 0.6218, 0.6457]], "relaxed_in": "r²SCAN", "starting_structure": "a measured one from the Crystallography Open Database"}, "values": {"net_doping_per_cm3": [1e+18, 1e+19, 1e+20, 1e+21], "seebeck_coefficient_microvolt_per_K": {"300 K": [-681, -483, -285, -95], "600 K": [-732, -533, -335, -134], "900 K": [-754, -556, -357, -154]}, "seebeck_coefficient_with_scattering_by_density_of_states_microvolt_per_K": {"300 K": [-647, -449, -253, -82], "600 K": [-724, -526, -329, -140], "900 K": [-758, -559, -361, -164]}, "seebeck_coefficient_by_axis_microvolt_per_K": {"best conducting": {"300 K": [-682, -483, -286, -92], "600 K": [-726, -528, -329, -125], "900 K": [-745, -546, -347, -142]}, "second": {"300 K": [-681, -483, -287, -103], "600 K": [-747, -548, -350, -155], "900 K": [-776, -578, -380, -182]}, "third": {"300 K": [-670, -472, -277, -110], "600 K": [-768, -570, -374, -190], "900 K": [-807, -609, -411, -212]}}, "conductivity_over_relaxation_time_1e18_per_ohm_m_s": {"300 K": [0.0094, 0.094, 0.92, 7.5], "600 K": [0.0068, 0.068, 0.67, 5.7], "900 K": [0.0053, 0.053, 0.52, 4.6]}, "conductivity_over_relaxation_time_by_axis_1e18_per_ohm_m_s": {"best conducting": {"300 K": [0.023, 0.23, 2.2, 18], "600 K": [0.016, 0.16, 1.6, 13], "900 K": [0.012, 0.12, 1.2, 10]}, "second": {"300 K": [0.0044, 0.044, 0.43, 3.5], "600 K": [0.0034, 0.034, 0.33, 3.0], "900 K": [0.0029, 0.029, 0.28, 2.6]}, "third": {"300 K": [0.0012, 0.012, 0.12, 0.88], "600 K": [0.00097, 0.0097, 0.096, 0.89], "900 K": [0.00094, 0.0094, 0.094, 0.93]}}, "fermi_level_above_the_conduction_band_bottom_eV": {"300 K": [-0.15, -0.09, -0.03, 0.06], "600 K": [-0.35, -0.23, -0.11, 0.03], "900 K": [-0.56, -0.38, -0.2, 0.0]}, "conductivity_mass_in_electron_masses": {"300 K": [3.0, 3.0, 3.1, 3.8], "600 K": [4.2, 4.2, 4.2, 5.0], "900 K": [5.3, 5.3, 5.4, 6.2]}, "seebeck_mass_in_electron_masses": {"300 K": [4.3, 4.3, 4.2, 3.4], "600 K": [3.2, 3.2, 3.1, 2.6], "900 K": [2.5, 2.5, 2.5, 2.1]}, "highest_power_factor_over_relaxation_time_1e10_W_per_m_K2_s": {"300 K": 9.9, "600 K": 12, "900 K": 12}, "doping_at_that_power_factor_per_cm3": {"300 K": 4e+20, "600 K": 5e+20, "900 K": 6e+20}, "seebeck_coefficient_at_that_power_factor_microvolt_per_K": {"300 K": -179, "600 K": -195, "900 K": -196}, "gap_of_these_bands_eV": 3.6}, "ground_state": {"method": "r²SCAN", "program": "dft", "energy_above_hull_meV_per_atom": 0, "magnetic_order": "none"}, "notes_on_the_results": {"notes": ["The bands have a gap of 3.60 eV, against a gap of 4.15 eV without spin–orbit coupling.", "Within 0.3 eV of their bottom, the conduction bands have minima at the zone-boundary point k = (0.5, −0.5, 0) (one valley) and at the zone-boundary point k = (0.5, 0, 0) (one valley, 0.13 eV higher). Here k is in the reciprocal axes of the conventional cell. Valleys with a barrier of under 15 meV between them count as one. Where two bands cross, the interpolation can make the crossing look like a valley.", "The sums count the calculated bands' states within 1.2 eV of the band edges, with BoltzTraP2's limit on the Fermi function's argument (fd._FD_XMAX) set to 60. For the second set, our script finds the mean squared velocity at each energy in bins of 0.005 meV, on up to eight randomly shifted k-meshes.", "BoltzTraP2 interpolated the bands from 1,563 k-points that symmetry leaves distinct, and misses further points near the edges by about 1 meV. The crystal's lattice planes lie up to 8.6 Å apart, so each k-point near a band edge was put on a line of 16 across the zone, at right angles to those planes. As a check, the sums were repeated with lines of half as many, and with a Fourier series that is smoother from one line to the next, each time with other random shifts. That changes the given tables of Seebeck coefficients and conductivities by 1% or less, with a coefficient's size taken as at least 86 μV/K and at most 500.", "The values without an axis are for grains of all orientations side by side. In so low a symmetry the axes are the conductivity's principal ones, which are found anew at each doping and temperature. It can conduct under 5% as well along the third as it does at best, so the coefficient there is of little use.", "The remaining notes are on the crystal's structure and ground state.", "Without spin–orbit coupling, a wide gap in r²SCAN of an oxide of Bi is typically within about 10% of the measured edge of absorption."]}, "run_times": {"this_property": ["r²SCAN+SOC single point with band energies, 3 runs (31 atoms, 24 k-points): from 64 s (bands at 51 k-points) to 2.1 min (bands at 135 k-points) on 16 vCPUs (AMD EPYC), summing to 5.0 min.", "r²SCAN+SOC single point with band energies, 8 runs (31 atoms, 24 k-points): from 3.2 min to 13 min (both of those: bands at 161 k-points) on 16 vCPUs (Intel Xeon), summing to 56 min.", "BoltzTraP2, band interpolation and Boltzmann transport, 3 runs (31 atoms, 21 bands): from 33 s (783 irreducible k-points) to 51 s (1,563 irreducible k-points) on 4 vCPUs, summing to 2.0 min.", "BoltzTraP2, band interpolation and search for valleys (31 atoms, 21 bands, 280 irreducible k-points): 2 s on 4 vCPUs (Intel Xeon).", "Together these used 16 vCPU-hours."]}}